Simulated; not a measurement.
{"formula": "La4CoAg", "space_group": "C2/c", "property": "electric field gradients and quadrupole couplings", "method": {"name": "r²SCAN", "program": "dft", "known_error": "In our tests on 74 crystals, none a known magnet or with a U, 83 quadrupole couplings lay typically 10% from the measured ones, but small ones can be far off, and in four salts with nearly degenerate d orbitals Fe's Mössbauer splittings were mostly 1.6 to 3 times too large."}, "notes": ["The gradients are for atoms at rest. Vzz is the tensor's principal value of largest size. A coupling is the size of eQVzz/h, for the isotope's tabulated quadrupole moment Q (Stone, IAEA, INDC(NDS)-0833, 2021). A site's number counts its element's sites in the structure's order.", "The gradients are those of the magnetic state, whose order, uneven filling of the orbitals or slight distortion can give a site a gradient or an asymmetry that the structure's symmetry forbids. Where it makes a site's atoms differ, the largest is given. An NQR line leaves out the hyperfine field of that order, which would split it.", "The remaining notes are on the crystal's structure and ground state.", "r²SCAN puts the magnetic metals Cr, Fe and Co too low in energy beside many of their compounds, so one that has been made can seem unstable, most of all where that element is among its competing phases.", "r²SCAN can give a metal moments that are too large, or that the real one lacks, and can choose the wrong order."], "caution": "Some of these results are doubtful; see the notes after them.", "structure": {"cell": {"a": 8.973, "b": 14.249, "c": 6.424, "beta": 119.78}, "sites": [["La", "8f", 0.1166, 0.1878, 0.0839], ["La", "8f", 0.2355, 0.4366, 0.333], ["Co", "4e", 0, 0.0142, 0.25], ["Ag", "4e", 0, 0.6215, 0.25]], "relaxed_in": "r²SCAN", "starting_structure": "a calculated one from the Alexandria database"}, "values": {"sites": {"La1": {"Vzz_1e21_V_per_m2": 7.83, "asymmetry": 0.86, "isotope": "139La", "quadrupole_coupling_size_MHz": 39.0, "highest_NQR_line_MHz": 7.7}, "La2": {"Vzz_1e21_V_per_m2": -2.86, "asymmetry": 0.89, "isotope": "139La", "quadrupole_coupling_size_MHz": 14.3, "highest_NQR_line_MHz": 2.8}, "Co": {"Vzz_1e21_V_per_m2": -7.01, "asymmetry": 0.99, "isotope": "59Co", "quadrupole_coupling_size_MHz": 71.2, "highest_NQR_line_MHz": 13.6}, "Ag": {"Vzz_1e21_V_per_m2": -2.9, "asymmetry": 0.79}}}, "ground_state": {"method": "r²SCAN", "program": "dft", "energy_above_hull_meV_per_atom": 54, "magnetic_order": "ferromagnetic"}, "notes_on_the_results": {"notes": ["By Löwdin's projections, Co's d orbitals hold 7.88 electrons, and dxy + dx²−y² − (dxz + dyz)/2 − dz² is −0.01, with z along the axis of Vzz. These counts move charge from anions to cations, so they compare only between sites with like neighbours, and to about 0.03 electron. A positive imbalance makes Vzz more positive, but uneven p orbitals, which aren't counted, often outweigh it.", "At La1, La2 and Ag, a coarser mesh of k-points may change the gradient by up to a quarter, or by 0.04 × 10²¹ V/m² where it is small.", "Where the asymmetry is near 1, Vzz's sign and axis say little."]}, "run_times": {"this_property": ["r²SCAN single point with electric field gradients, 2 runs (12 atoms, spin-polarised): 1.7 min (288 k-points) and 3.9 min (576 k-points) on 16 vCPUs (Intel Xeon).", "r²SCAN single point (12 atoms, 384 k-points, spin-polarised): 3.1 min on 16 vCPUs (Intel Xeon).", "Together these used 2.3 vCPU-hours."]}}